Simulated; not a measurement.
{"formula": "Rb2Ag4S3", "space_group": "C2/m", "property": "point defect", "of": {"defect": "interstitial Rb"}, "method": {"name": "HSE06 supercell at one k-point, with the atoms held where r²SCAN left them after a search in PBEsol, and corrected for its size", "program": "VASP 6.6.1, with our DFT code for the band gap and the permittivities, and pydefect 0.10.1 for the correction"}, "notes": ["Only its likeliest places were calculated, so a lower one may have been missed. Only the nearest neighbours are listed, so longer bonds may be left out.", "A shallow level's depth isn't the hybrid's own, since the model takes its mass and permittivity from the study in r²SCAN.", "The remaining notes are on the crystal's structure and ground state.", "r²SCAN puts Cu's and Ag's filled d levels too high, so such a compound's gap is typically 0.6 to 1.1 eV too narrow, and can close."], "caution": "Some of these results are doubtful; see the notes after them.", "values": {"host_band_gap_eV": 0.94, "stable_charges": [1, 0], "transition_levels": [{"charges": "+1/0", "above_valence_band_eV": 0.92, "below_conduction_band_eV": 0.02, "kind": "shallow donor"}]}, "structure": {"cell": {"a": 18.093, "b": 4.3, "c": 11.851, "beta": 108.39}, "sites": [["Rb", "4i", 0.1688, 0, 0.3407], ["Rb", "4i", 0.3113, 0, 0.1581], ["Ag", "4i", 0.0841, 0, 0.5833], ["Ag", "4i", 0.0873, 0, 0.0079], ["Ag", "4i", 0.4813, 0, 0.8688], ["Ag", "4i", 0.4882, 0, 0.6258], ["S", "4i", 0.0324, 0, 0.7742], ["S", "4i", 0.347, 0, 0.8929], ["S", "4i", 0.3614, 0, 0.4596]], "relaxed_in": "r²SCAN", "starting_structure": "a calculated one from the Materials Project"}, "ground_state": {"method": "r²SCAN", "program": "our DFT code", "energy_above_hull_meV_per_atom": 1, "magnetic_order": "none"}, "notes_on_the_results": {"notes": ["Charges from +1 to −1 were calculated, in a supercell of 54 atoms whose images lie 11.1 Å apart. There, at one mean-value k-point, away from Γ, VASP relaxed six defect structures with PBEsol, and then, with r²SCAN, the best at each charge that the defect held. A relaxation stops, often at its first step in the second functional, once it is predicted to gain under 4 meV more in the first or 8 meV in the second, and that gain is counted. One that runs out of steps may have up to 50 meV left. The size correction (after Kumagai and Oba) uses a static permittivity of 8 to 22 by axis, from our DFT code's perturbation theory with r²SCAN. That functional gives this crystal a direct gap of only 0.44 eV, so the permittivity is a rough one, from a coarse k-mesh that avoids the points of high symmetry.", "VASP then ran HSE06 on two of the defect's structures and on the perfect cell, with the atoms held. Those are the states that were stable in r²SCAN or might become so, and the hybrid hasn't tested any other charge. The valence-band top is the perfect cell's highest level, moved by r²SCAN's step from its k-point to the true top, and the gap of 0.9 eV is HSE06's by our DFT code.", "As the Fermi level rises through the gap, the defect's charge goes from +1 to 0. (+1/0) is shallow: no deeper state of its electron was found, and a hydrogen-like model with a calculated band mass of 0.31 free-electron masses binds it by roughly 0.022 eV. No negative state was found to be stable in the gap.", "Counting from the valence-band top, the study from r²SCAN's energies, in the same gap, has (+1/0) shallow, about 0.022 eV from the conduction-band bottom by a hydrogen-like model.", "At a charge of +1, it has 4 S at 3.04 to 3.23 Å, 4 Rb at 3.11 to 3.67 Å and 1 Ag at 3.19 Å.", "In HSE06 some of the charge is in a band at a charge of 0, so that state is left out.", "These further numbers aren't settled. A state at a charge of 0 isn't counted, since some of the charge is in a band. If it is counted, then by HSE06's own states, at +1 and 0, (+1/0) lies 0.24 eV inside the conduction band. The energy of so spread an electron depends on the cell. At its one k-point, the perfect crystal's lowest empty level lies 0.43 eV above the conduction-band bottom, and the electron gains up to 0.10 eV by exchange with itself."], "on_the_method": {"known_error": "This sort of defect wasn't checked systematically, but donors' levels deeper than 0.1 eV were 0.3 eV from measured ones on average, and anion vacancies' 0.5 eV."}}, "run_times": {"this_property": ["Our DFT code, r²SCAN single point (18 atoms, 24 k-points): 15 s on 4 vCPUs (AMD EPYC).", "Our DFT code, HSE06 single point, 2 runs (18 atoms, 60 k-points): 3.3 to 4.1 min each on 32 vCPUs (AMD EPYC).", "Our DFT code, r²SCAN single point with band energies (18 atoms, 60 k-points, bands at 4 k-points): 25 s on 4 vCPUs (AMD EPYC).", "Our DFT code, r²SCAN DFPT permittivity and Born charges with their ground state (18 atoms, 25 k-points): 4.7 min on 16 vCPUs (AMD EPYC).", "Our DFT code, r²SCAN DFPT Γ-point phonons with their ground state (18 atoms, 25 k-points): 23 min on 16 vCPUs (AMD EPYC).", "pydefect, finite-size charge corrections, 7 runs: 2 to 3 s each on 4 vCPUs (AMD EPYC), summing to 17 s.", "Its runs, timed or not, include those on the perfect crystal, and the semilocal search for the defect's structures."]}}